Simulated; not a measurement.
{"formula": "EuYPb6", "space_group": "P4/mmm", "property": "electric field gradients and quadrupole couplings", "method": {"name": "r²SCAN", "program": "dft", "known_error": "In our tests on 74 crystals, none a known magnet or with a U, 83 quadrupole couplings lay typically 10% from the measured ones, but small ones can be far off, and in four salts with nearly degenerate d orbitals Fe's Mössbauer splittings were mostly 1.6 to 3 times too large."}, "notes": ["The gradients are for atoms at rest. Vzz is the tensor's principal value of largest size. A coupling is the size of eQVzz/h, for the isotope's tabulated quadrupole moment Q (Stone, IAEA, INDC(NDS)-0833, 2021). A site's number counts its element's sites in the structure's order.", "Spin–orbit coupling is left out, which can move the gradients at and beside Eu and Pb. In our tests it moved some heavy elements' by next to nothing, and Bi's in Bi₂Se₃ by over half.", "We haven't compared a gradient at Eu with measurement, so the known error doesn't cover it.", "We haven't compared a gradient at Pb1, Pb2 and Pb3 with measurement, so the known error doesn't cover it.", "The gradients are those of the magnetic state, whose order, uneven filling of the orbitals or slight distortion can give a site a gradient or an asymmetry that the structure's symmetry forbids. Where it makes a site's atoms differ, the largest is given. An NQR line leaves out the hyperfine field of that order, which would split it.", "The remaining notes are on the crystal's structure and ground state.", "r²SCAN puts Eu's filled 4f levels too high, which narrows the gap of a compound of divalent Eu or closes it, and its volume can be 5% too small.", "r²SCAN can choose the wrong magnetic order in a metal."], "caution": "Some of these results are doubtful; see the notes after them.", "values": {"sites": {"Eu": {"Vzz_1e21_V_per_m2": 2.37, "asymmetry": 0.01, "Vzz_axis": "along c", "isotope": "151Eu", "quadrupole_coupling_size_MHz": 51.8, "highest_NQR_line_MHz": 15.5}, "Y": {"Vzz_1e21_V_per_m2": -1.05, "asymmetry": 0.07}, "Pb1": {"Vzz_1e21_V_per_m2": 36.9, "asymmetry": 0.05}, "Pb2": {"Vzz_1e21_V_per_m2": 32.5, "asymmetry": 0.03}, "Pb3": {"Vzz_1e21_V_per_m2": 33.7, "asymmetry": 0.05}}}, "structure": {"cell": {"a": 4.884, "c": 9.826}, "sites": [["Eu", "1a", 0, 0, 0], ["Y", "1b", 0, 0, 0.5], ["Pb", "1c", 0.5, 0.5, 0], ["Pb", "1d", 0.5, 0.5, 0.5], ["Pb", "4i", 0, 0.5, 0.2541]], "relaxed_in": "r²SCAN", "starting_structure": "a guess, made by putting other elements into another crystal's structure, and relaxing or resizing it with learned potentials"}, "ground_state": {"method": "r²SCAN", "program": "dft", "energy_above_hull_meV_per_atom": 4, "magnetic_order": "antiferromagnetic"}, "notes_on_the_results": {"notes": ["At Eu, a coarser mesh of k-points changes the gradient by 8%.", "At Y, Pb1, Pb2 and Pb3, a coarser mesh of k-points may change the gradient by up to a quarter, or by 0.04 × 10²¹ V/m² where it is small.", "The remaining notes are on the crystal's structure and ground state.", "Spin–orbit coupling takes the ground state's density of states at the Fermi level from 0.65 to 0.95 per eV per atom. So large a change may come from a sharp peak, and is then unreliable."]}, "run_times": {"this_property": ["r²SCAN single point with electric field gradients, 2 runs (16 atoms, spin-polarised): 39 s (192 k-points) and 77 s (400 k-points) on 16 vCPUs (Intel Xeon)."]}}